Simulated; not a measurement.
{"formula": "Ta3GeC", "space_group": "Cmcm", "property": "electric field gradients and quadrupole couplings", "method": {"name": "r²SCAN", "program": "dft", "known_error": "In our tests on 74 crystals, 83 quadrupole couplings of various elements lay typically 10% from the measured ones, and within 25% four times in five, though small ones can be far off."}, "notes": ["The gradients are for atoms at rest. Vzz is the tensor's principal value of largest size. A coupling is the size of eQVzz/h, for the isotope's tabulated quadrupole moment Q (Stone, IAEA, INDC(NDS)-0833, 2021). A site's number counts its element's sites in the structure's order.", "Spin–orbit coupling is left out, which can move the gradients at and beside Ta. In our tests it moved some heavy elements' by next to nothing, and Bi's in Bi₂Se₃ by over half."], "caution": "Some of these results are doubtful; see the notes after them.", "values": {"sites": {"Ta1": {"Vzz_1e21_V_per_m2": -40.9, "asymmetry": 0.52, "isotope": "181Ta", "quadrupole_coupling_size_MHz": 3133, "highest_NQR_line_MHz": 653}, "Ta2": {"Vzz_1e21_V_per_m2": 8.72, "asymmetry": 0.58, "isotope": "181Ta", "quadrupole_coupling_size_MHz": 669, "highest_NQR_line_MHz": 138}, "Ge": {"Vzz_1e21_V_per_m2": 1.85, "asymmetry": 0.27, "Vzz_axis": "along b", "isotope": "73Ge", "quadrupole_coupling_size_MHz": 8.76, "highest_NQR_line_MHz": 1.45}, "C": {"Vzz_1e21_V_per_m2": -1.09, "asymmetry": 0.58}}}, "structure": {"cell": {"a": 3.32, "b": 10.577, "c": 8.274}, "sites": [["Ta", "4c", 0, 0.0516, 0.25], ["Ta", "8f", 0, 0.3659, 0.0533], ["Ge", "4c", 0, 0.7428, 0.25], ["C", "4a", 0, 0, 0]], "relaxed_in": "r²SCAN", "starting_structure": "a calculated one from the Open Quantum Materials Database"}, "ground_state": {"method": "r²SCAN", "program": "dft", "energy_above_hull_meV_per_atom": 0, "magnetic_order": "none"}, "notes_on_the_results": {"notes": ["By Löwdin's projections, Ge's p orbital along the axis of Vzz holds 1.05 electrons, and the two across it 1.06 each on average. These counts move charge from anions to cations, so they compare only between sites with like neighbours, and to about 0.03 electron. In our tests an imbalance of under 0.2 electron followed the gradient poorly.", "At Ta1, Ta2 and C, a coarser mesh of k-points may change the gradient by up to a quarter, or by 0.04 × 10²¹ V/m² where it is small."]}, "run_times": {"this_property": ["r²SCAN single point with electric field gradients, 2 runs (10 atoms): 12 s (1,280 k-points) and 19 s (2,880 k-points) on 16 vCPUs (AMD EPYC).", "r²SCAN single point (10 atoms, 600 k-points): 27 s on 4 vCPUs (AMD EPYC).", "Together these used 10 vCPU-minutes."]}}